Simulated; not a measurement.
{"formula": "Pd8Ga2Ge", "space_group": "C2/m", "property": "Bader charges", "method": {"name": "r²SCAN, with Bader's analysis of the density", "program": "our DFT code", "known_error": "In our tests on over 100 crystals, our DFT code's and VASP's mean charges of an element differed by 0.01 e in the median, and by about 0.3 e at most, in perchlorates, where our DFT code's match a calculation with all the electrons."}, "notes": ["Sites are numbered by element in the order of the structure's list, and are given only where an element's atoms differ by 0.05 e or more.", "A Bader charge is not an oxidation state: in a salt it's usually smaller, and in an alloy it also counts how the atoms share the space.", "Our own script averages the atoms' charges, and gives any maximum of the density on a bond between two like atoms of a non-metal or metalloid to those atoms.", "Electrons between the atoms, as in an electride, count as an atom's unless the density has a maximum there."], "values": {"mean_charges_e": {"Pd": -0.24, "Ga": 0.68, "Ge": 0.54}, "charges_of_unlike_sites_e": {"Pd1": -0.2, "Pd2": -0.31, "Pd3": -0.23, "Pd4": -0.21}, "mean_basin_volumes_Å3": {"Pd": 16.5, "Ga": 11.1, "Ge": 12.5}}, "structure": {"cell": {"a": 15.256, "b": 4.068, "c": 5.595, "beta": 106.19}, "sites": [["Pd", "4i", 0.0984, 0, 0.4445], ["Pd", "4i", 0.1577, 0, 0.9689], ["Pd", "4i", 0.2886, 0, 0.6914], ["Pd", "4i", 0.4758, 0, 0.2378], ["Ga", "4i", 0.3173, 0, 0.2811], ["Ge", "2a", 0, 0, 0]], "relaxed_in": "r²SCAN", "starting_structure": "a calculated one from the Alexandria database"}, "ground_state": {"method": "r²SCAN", "program": "our DFT code", "energy_above_hull_meV_per_atom": 31, "magnetic_order": "none"}, "run_times": {"this_property": ["Our DFT code, r²SCAN single point with Bader charges (11 atoms, 576 k-points): 21 s on 16 vCPUs (AMD EPYC)."]}}